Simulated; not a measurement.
{"formula": "CoSb3", "space_group": "Im-3", "property": "sound speeds, the Debye temperature, and rough estimates of the thermal conductivity", "method": {"name": "Christoffel's equation for sound, starting from the crystal as relaxed in r²SCAN+D4", "program": "dft", "run_in": "r²SCAN+D4", "by_quantity": ["Debye temperature, longitudinal speed of sound, transverse speed of sound: r²SCAN+D4, from the elastic constants"], "in_general": "The elastic constants, from strained cells in the ground state's own method, give the speeds and the Debye temperature. Cahill's model gives the conductivity of a glass, and Slack's formula a rough one for the crystal, with no scattering calculated and the anharmonicity guessed from Poisson's ratio. In our test on 51 measured crystals, with r²SCAN's elastic constants, Slack's was typically off by a factor of 2.6, either way. The ground state's own program gives the stresses. Our own scripts fit the elastic constants to them, and apply the published formulas."}, "structure": {"cell": {"a": 9.02}, "sites": [["Co", "8c", 0.25, 0.25, 0.25], ["Sb", "24g", 0, 0.1586, 0.3339]], "relaxed_in": "r²SCAN+D4", "starting_structure": "a measured one from the Crystallography Open Database"}, "values": {"longitudinal_sound_speed_of_a_polycrystal_in_km/s": 4.91, "shear_sound_speed_of_a_polycrystal_in_km/s": 2.96, "Debye_mean_of_the_sound_speeds_in_km/s": 3.27, "highest_sound_speed_in_any_direction_in_km/s": 5.19, "lowest_sound_speed_in_any_direction_in_km/s": 2.76, "acoustic_impedance_of_a_polycrystal_in_MRayl": 37.7, "Debye_temperature_from_the_elastic_constants_in_K": 342, "least_lattice_thermal_conductivity_at_300_K_by_Cahill's_model_in_W/(m_K)": 0.69, "lattice_thermal_conductivity_at_300_K_by_Slack's_formula_in_W/(m_K)": 11.5}, "notes_on_the_results": {"notes": ["Sound, from the elastic constants by the DFT code's r²SCAN+D4: in a polycrystal 4.91 km/s lengthwise and 2.96 in shear, from a bulk modulus of 95.4 GPa, a shear modulus of 67.4 GPa and a density of 7.68 g/cm³. Its acoustic impedance is 37.7 MRayl.", "The three waves' speeds in km/s are 5.19, 2.76 and 2.76 along a. Over all directions they range from 2.76 to 5.19.", "Debye temperature: 342 K, from a mean speed of 3.27 km/s, which is over the single crystal's directions and weights the slowest waves most.", "Cahill's model gives 0.69 W/(m K) at 300 K for the conductivity that its lattice would have as a glass, which is roughly the least that it could have.", "Slack's formula gives 12 W/(m K) at 300 K, for 16 atoms in the primitive cell and a Grüneisen parameter of 1.34, which is only guessed from Poisson's ratio, 0.21. No scattering of phonons was calculated.", "A scan of these strained cells with the program dftd4 found no sharp step in D4."]}, "run_times": {"this_calculation": ["r²SCAN+D4 relaxation in a fixed cell for the elastic constants, 3 runs (16 atoms, 9×9×9 k-mesh): from 29 s (1 step) to 6.8 min (4 steps) on 16 vCPUs (Intel Xeon), summing to 13 min.", "dftd4, D4 dispersion coefficients under strain (16 atoms): 1 s on 4 vCPUs (AMD EPYC).", "Together these used 3.4 vCPU-hours."]}}